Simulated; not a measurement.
{"formula": "BaNiF4", "space_group": "Cmc2_1", "property": "the electronic and static permittivities, Born charges and optical vibrations at Γ", "method": {"name": "the dielectric response, starting from the crystal as relaxed in r²SCAN0", "program": "our DFT code", "run_in": "r²SCAN, with HSE06's ε∞", "as_run": ["A magnet's response isn't set up here in r²SCAN0, so the crystal was relaxed again in r²SCAN. Its cell is then 0.5% larger, and its gap on the k-mesh is 3.23 eV."], "in_general": "Perturbation theory gives the electronic permittivity and, except in most magnets, the Born charges. Where it can't take the ground state's functional, another stands in. Harmonic vibrations give the ions' part. Against measurements, r²SCAN's electronic permittivity was typically 5% off (HSE06's 2%), at worst 31% high or 66% low, and the top frequency 3%. Across 120 crystals, r²SCAN's static permittivity was typically 4% off below 20, and 21% above. Our DFT code gives the electrons' response and force constants. A repeat uses VASP. Our own scripts take slopes where runs give only forces or Berry phases, impose symmetry and sum rules, find the modes, and apply Gonze and Lee's formulas.", "caveats": ["Our DFT code calculated the vibrations at Γ and the Born charges in r²SCAN, from the forces and the Berry phases with atoms moved, for the relaxed crystal, in its magnetic order and averaged over that order's domains. Perturbation theory here doesn't take that functional with spin, so the electronic permittivity is HSE06's, on the same structure. In our tests HSE06's electronic permittivity was 5% below the measured one in MnO, and 7 to 25% below PBEsol+U's in four oxides."]}, "notes": ["A magnet's response isn't set up here in r²SCAN0, so the crystal was relaxed again in r²SCAN. Its cell is then 0.5% larger, and its gap on the k-mesh is 3.23 eV.", "Our DFT code calculated the vibrations at Γ and the Born charges in r²SCAN, from the forces and the Berry phases with atoms moved, for the relaxed crystal, in its magnetic order and averaged over that order's domains. Perturbation theory here doesn't take that functional with spin, so the electronic permittivity is HSE06's, on the same structure. In our tests HSE06's electronic permittivity was 5% below the measured one in MnO, and 7 to 25% below PBEsol+U's in four oxides."], "structure": {"cell": {"a": 4.141, "b": 14.427, "c": 5.781}, "sites": [["Ba", "4a", 0, 0.146, 0], ["Ni", "4a", 0, 0.412, 0.0376], ["F", "4a", 0, 0.0814, 0.5419], ["F", "4a", 0, 0.3021, 0.2373], ["F", "4a", 0, 0.3319, 0.7671], ["F", "4a", 0, 0.4753, 0.3473]], "relaxed_in": "r²SCAN0", "starting_structure": "a measured one from the Crystallography Open Database"}, "values": {"electronic_permittivity": "2.4 (in HSE06, on the structure from r²SCAN)", "static_permittivity": 10.1, "refractive_index": "1.548 (in HSE06, on the structure from r²SCAN)", "birefringence": "0.04 (in HSE06, on the structure from r²SCAN)", "lowest_optical_vibration_at_Γ_in_cm⁻¹": "53 (in r²SCAN)", "highest_vibration_at_Γ_without_the_longitudinal_shift_in_cm⁻¹": "508 (in r²SCAN)", "highest_vibration_at_Γ_with_the_longitudinal_shift_in_cm⁻¹": 530}, "notes_on_the_results": {"notes": ["Electronic permittivity ε∞, with the ions held: 2.45 along a, 2.33 along b and 2.41 along c, with a mean of 2.40. Well below the gap and above the vibrations, the mean gives a refractive index of 1.548, and the birefringence is 0.040.", "Born charges in e, as means over directions: Ba +2.68 (principal values +2.37, +2.81 and +2.86), Ni +2.09, F1 −1.19 (principal values −1.79, −1.02 and −0.75), F2 −1.23 (principal values −1.41, −1.19 and −1.09), F3 −1.22 (principal values −1.46, −1.21 and −0.99), F4 −1.14 (principal values −1.62, −0.90 and −0.89). For a shift and a field along c they are +2.71, +2.18, −1.00, −1.19, −1.41 and −1.29.", "Static permittivity, with the ions free and the cell held: 7.80 along a, 14.2 along b and 8.11 along c, with a mean of 10.1. Of the 7.65 that the ions add to the mean, 2.84 comes from the vibration at 53 cm⁻¹ (kinetic energy 61% Ba, 29% F and 10% Ni) and 1.07 from that at 232 cm⁻¹ (69% F and 27% Ni). The polar vibrations' mean frequency, weighted by what each adds and taken over inverse squares, is 77 cm⁻¹.", "Optical vibrations at Γ, without the longitudinal shift, run from 53 to 508 cm⁻¹, and number 33. The lowest one's kinetic energy is 61% Ba, 29% F and 10% Ni, and the highest one's 95% F. With the field that a long polar wave brings, the highest frequency in any direction is 530 cm⁻¹, and that vibration's kinetic energy is 82% F and 18% Ni.", "For comparison, the crystal was relaxed again and calculated wholly in PBEsol, with a U of 6.2 eV on Ni. Its volume there is 0.2% larger. That gives a mean electronic permittivity of 2.60 and a static one of 11.4, with the lowest vibration at 47 cm⁻¹."]}, "run_times": {"this_calculation": ["Our DFT code, r²SCAN single point (24 atoms, 24 k-points, spin-polarised): 19 s on 4 vCPUs (AMD EPYC).", "Our DFT code, r²SCAN single point (24 atoms, 120 k-points, spin-polarised): 19 s on 16 vCPUs (AMD EPYC).", "Our DFT code, r²SCAN relaxation (24 atoms, 24 k-points, spin-polarised, 5 steps): 10 s on 16 vCPUs (AMD EPYC).", "Our DFT code, r²SCAN single point with band energies, 2 runs (24 atoms, 120 k-points, spin-polarised): 44 s (bands at 85 k-points) and 53 s (bands at 25 k-points) on 16 vCPUs (AMD EPYC).", "Our DFT code, r²SCAN finite-difference Γ-point phonons with their ground state (24 atoms, 24 k-points, spin-polarised): 97 min on 16 vCPUs (Intel Xeon).", "Our DFT code, r²SCAN single point with Berry-phase polarisation, 37 runs (24 atoms, 36 k-points, spin-polarised): 63 s to 3.2 min each on 16 vCPUs, summing to 59 min.", "Our DFT code, HSE06 single point (24 atoms, 8 k-points, spin-polarised): 29 s on 16 vCPUs (AMD EPYC).", "Our DFT code, HSE06 DFPT permittivity and Born charges with their ground state (24 atoms, 8 k-points, spin-polarised): 17 min on 16 vCPUs (AMD EPYC).", "Our DFT code, PBEsol+U single point (24 atoms, 24 k-points, spin-polarised): 15 s on 4 vCPUs (AMD EPYC).", "Our DFT code, PBEsol+U single point (24 atoms, 120 k-points, spin-polarised): 24 s on 16 vCPUs (AMD EPYC).", "Our DFT code, PBEsol+U relaxation (24 atoms, 24 k-points, spin-polarised, 6 steps): 9 s on 16 vCPUs (AMD EPYC).", "Our DFT code, PBEsol+U single point with band energies, 2 runs (24 atoms, 120 k-points, spin-polarised): 24 s (bands at 21 k-points) and 73 s (bands at 84 k-points) on 16 vCPUs.", "Our DFT code, PBEsol+U DFPT Γ-point phonons, permittivity and Born charges with their ground state (24 atoms, 24 k-points, spin-polarised): 56 min on 16 vCPUs (Intel Xeon).", "Together these used 62 vCPU-hours."]}}